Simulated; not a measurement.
{"formula": "Sr2ZnAl4Si3", "space_group": "P-4m2", "property": "electric field gradients and quadrupole couplings", "method": {"name": "r²SCAN", "program": "dft", "known_error": "In our tests on 74 crystals, 83 quadrupole couplings of various elements lay typically 10% from the measured ones, and within 25% four times in five, though small ones can be far off."}, "notes": ["The gradients are for atoms at rest. Vzz is the tensor's principal value of largest size. A coupling is the size of eQVzz/h, for the isotope's tabulated quadrupole moment Q (Stone, IAEA, INDC(NDS)-0833, 2021). A site's number counts its element's sites in the structure's order."], "caution": "Some of these results are doubtful; see the notes after them.", "values": {"sites": {"Sr": {"Vzz_1e21_V_per_m2": -0.98, "asymmetry": 0.71, "isotope": "87Sr", "quadrupole_coupling_size_MHz": 7.23, "highest_NQR_line_MHz": 1.15}, "Zn": {"Vzz_1e21_V_per_m2": -5.45, "asymmetry": 0.0, "isotope": "67Zn", "quadrupole_coupling_size_MHz": 16.1, "highest_NQR_line_MHz": 4.83}, "Al1": {"Vzz_1e21_V_per_m2": -1.27, "asymmetry": 0.0, "Vzz_axis": "along c", "isotope": "27Al", "quadrupole_coupling_size_MHz": 4.49, "highest_NQR_line_MHz": 1.35}, "Al2": {"Vzz_1e21_V_per_m2": -1.23, "asymmetry": 0.0, "Vzz_axis": "along c", "isotope": "27Al", "quadrupole_coupling_size_MHz": 4.36, "highest_NQR_line_MHz": 1.31}, "Al3": {"Vzz_1e21_V_per_m2": -1.25, "asymmetry": 0.45, "Vzz_axis": "at right angles to c", "isotope": "27Al", "quadrupole_coupling_size_MHz": 4.42, "highest_NQR_line_MHz": 1.28}, "Si1": {"Vzz_1e21_V_per_m2": -3.63, "asymmetry": 0.0}, "Si2": {"Vzz_1e21_V_per_m2": -0.51, "asymmetry": 0.09}}}, "structure": {"cell": {"a": 4.492, "c": 10.201}, "sites": [["Sr", "2g", 0, 0.5, 0.2402], ["Zn", "1a", 0, 0, 0], ["Al", "1c", 0.5, 0.5, 0.5], ["Al", "1d", 0, 0, 0.5], ["Al", "2g", 0, 0.5, 0.8763], ["Si", "1b", 0.5, 0.5, 0], ["Si", "2g", 0, 0.5, 0.6257]], "relaxed_in": "r²SCAN", "starting_structure": "a calculated one from the Alexandria database"}, "ground_state": {"method": "r²SCAN", "program": "dft", "energy_above_hull_meV_per_atom": 88, "magnetic_order": "none"}, "notes_on_the_results": {"notes": ["By Löwdin's projections, Al1's p orbital along the axis of Vzz holds 0.74 electrons, and the two across it 0.60 each on average; Al2's p orbital along the axis of Vzz holds 0.74 electrons, and the two across it 0.61 each on average; Al3's p orbital along the axis of Vzz holds 1.00 electrons, and the two across it 0.70 each on average. These counts move charge from anions to cations, so they compare only between sites with like neighbours, and to about 0.03 electron. In our tests such counts followed large changes of a gradient, but not always those of about 10%.", "At Sr, Zn, Si1 and Si2, a coarser mesh of k-points may change the gradient by up to a quarter, or by 0.04 × 10²¹ V/m² where it is small."]}, "run_times": {"this_property": ["r²SCAN single point with electric field gradients, 2 runs (10 atoms): 8 s (968 k-points) and 14 s (1,960 k-points) on 16 vCPUs (AMD EPYC).", "r²SCAN single point (10 atoms, 432 k-points): 23 s on 4 vCPUs (AMD EPYC).", "Together these used 7.4 vCPU-minutes."]}}